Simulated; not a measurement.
{"formula": "Cs2NaGaF6", "space_group": "R-3m", "property": "relaxed structure and formation energy", "method": {"name": "r²SCAN", "program": "dft", "known_error": "On oxides and halides in our tests, it missed measured formation enthalpies by 0.07 eV per atom and volumes by 1% on average. Its competing phases and elements may have used one too. Put on one zero, their energies agreed within 0.13 meV per atom in nine of ten, but about one magnetic run in fifty ended in another state."}, "notes": ["A learned potential took the relaxation's first steps, and DFT finished it. No distortion of lower symmetry was looked for, except any that an order of spins or orbitals brings, so the crystal may be unstable against one.", "The hull is built from a list of measured and predicted phases of these elements, in the same method. Most of those were relaxed by a learned potential and then loosely by DFT, which in a few left the potential's cell as it was.", "A label such as Cs1 counts that element's sites, in the structure's order.", "The formation energy is relative to bcc Cs, bcc Na, α-Ga and F₂ molecules.", "The gap of a halide in r²SCAN is typically 25 to 35% too narrow, by our tests."], "structure": {"cell": {"a": 6.227, "c": 30.17}, "sites": [["Cs", "6c", 0, 0, 0.1278], ["Cs", "6c", 0, 0, 0.2818], ["Na", "6c", 0, 0, 0.403], ["Ga", "3a", 0, 0, 0], ["Ga", "3b", 0, 0, 0.5], ["F", "18h", 0.1411, 0.8589, 0.4621], ["F", "18h", 0.1458, 0.8542, 0.036]], "relaxed_in": "r²SCAN", "before_relaxation": {"source": "a calculated one from the Materials Project", "space_group": "R-3m", "cell": {"a": 6.345, "c": 30.839}, "sites": [["Cs", "6c", 0, 0, 0.128], ["Cs", "6c", 0, 0, 0.2815], ["Na", "6c", 0, 0, 0.403], ["Ga", "3a", 0, 0, 0], ["Ga", "3b", 0, 0, 0.5], ["F", "18h", 0.1411, 0.8589, 0.4623], ["F", "18h", 0.1455, 0.8545, 0.0359]]}}, "values": {"formation_energy_eV_per_atom": -3.074, "energy_above_hull_meV_per_atom": 0, "cohesive_energy_eV_per_atom": 4.13, "band_gap_eV": 7.3, "gap_is_direct": true, "least_direct_gap_eV": 7.3, "density_g_per_cm3": 4.65, "volume_Å3_per_atom": 16.89, "magnetic_order": "none", "dimensions_of_bonding": 3, "is_polar": false, "nearest_neighbours_Å": {"Ga–F": 1.9, "Na–F": 2.26, "Cs–F": 3.11}, "neighbours": {"Cs1": "12 F (3 at 3.11, 6 at 3.13 and 3 at 3.19 Å) [CsF₁₂ anticuboctahedron]", "Cs2": "12 F (3 at 3.12, 6 at 3.16 and 3 at 3.33 Å) [CsF₁₂ cuboctahedron]", "Na": "6 F (3 at 2.26 and 3 at 2.34 Å) [NaF₆ octahedron, angles 68 to 101°]", "Ga1 and Ga2": "6 F at 1.90 to 1.91 Å [GaF₆ octahedron]", "F1 and F2": "1 Ga at 1.90 to 1.91 Å, 1 Na at 2.26 to 2.34 Å and 4 Cs at 3.11 to 3.33 Å"}, "shortest_distances_of_other_pairs_Å": {"Na–Ga": 2.93, "Cs–Na": 3.64, "Cs–Ga": 3.78}, "lowest_mixture_of_other_formulas": [{"formula": "Cs3GaF6", "space_group": "I4/m", "share_of_atoms": 0.667, "formation_energy_eV_per_atom": -3.05, "structure_is_by_analogy": true}, {"formula": "Na3GaF6", "space_group": "P2_1/c", "share_of_atoms": 0.333, "formation_energy_eV_per_atom": -3.024, "structure_is_by_analogy": true}], "energy_above_that_mixture_meV_per_atom": -33}, "notes_on_the_results": {"notes": ["Through its 6 F, Na shares a face with 1 Ga, and corners with 3 Ga. Through its 6 F, Ga1 shares corners with 6 Na. Through its 6 F, Ga2 shares faces with 2 Na. That count leaves out Cs.", "Another structure of this formula, one from the Materials Project in space group Fm-3m, lies 7 meV per atom above the crystal.", "The relaxed crystal is itself among the listed phases, one from the Materials Project, and the Materials Project or the COD lists a sample in its space group.", "No moments survive from a start with parallel spins.", "The band gap is direct, at Γ. The valence bands are as high at a point near k = (0, 0.29, 1.25), to within 0.01 eV. Here k is in the reciprocal axes of the conventional cell."]}, "run_times": {"relaxation_and_ground_state": ["r²SCAN single point, 2 runs (20 atoms): 15 s (32 k-points, spin-polarised) and 15 s (108 k-points) on 4 vCPUs (AMD EPYC).", "r²SCAN relaxation (20 atoms, 32 k-points, 5 steps): 18 s on 4 vCPUs (AMD EPYC).", "r²SCAN single point with band energies (20 atoms, 32 k-points, bands at 40 k-points): 7 s on 16 vCPUs (AMD EPYC).", "r²SCAN single point with band energies (20 atoms, 32 k-points, bands at 15 k-points): 12 s on 4 vCPUs (AMD EPYC).", "Together these used 5.9 vCPU-minutes."]}}